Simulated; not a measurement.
{"formula": "BaCo2P2", "space_group": "I4/mmm", "property": "electric field gradients and quadrupole couplings", "method": {"name": "r²SCAN", "program": "dft", "known_error": "In our tests on 74 crystals, none a known magnet or with a U, 83 quadrupole couplings lay typically 10% from the measured ones, but small ones can be far off, and in four salts with nearly degenerate d orbitals Fe's Mössbauer splittings were mostly 1.6 to 3 times too large."}, "notes": ["The gradients are for atoms at rest. Vzz is the tensor's principal value of largest size. A coupling is the size of eQVzz/h, for the isotope's tabulated quadrupole moment Q (Stone, IAEA, INDC(NDS)-0833, 2021).", "The gradients are those of the magnetic state, whose order, uneven filling of the orbitals or slight distortion can give a site a gradient or an asymmetry that the structure's symmetry forbids. Where it makes a site's atoms differ, the largest is given. An NQR line leaves out the hyperfine field of that order, which would split it.", "The remaining notes are on the crystal's structure and ground state.", "r²SCAN can give a metal moments that are too large, or that the real one lacks, and can choose the wrong order."], "caution": "Some of these results are doubtful; see the notes after them.", "structure": {"cell": {"a": 3.807, "c": 12.325}, "sites": [["Ba", "2a", 0, 0, 0], ["Co", "4d", 0, 0.5, 0.25], ["P", "4e", 0, 0, 0.3387]], "relaxed_in": "r²SCAN", "starting_structure": "a calculated one, made by putting other elements into a structure from the Materials Project or the Crystallography Open Database and relaxing it with the learned potential PET-OMat"}, "values": {"sites": {"Ba": {"Vzz_1e21_V_per_m2": -10.9, "asymmetry": 0.0, "isotope": "137Ba", "quadrupole_coupling_size_MHz": 62.4, "highest_NQR_line_MHz": 31.2}, "Co": {"Vzz_1e21_V_per_m2": -1.8, "asymmetry": 0.0, "Vzz_axis": "along c", "isotope": "59Co", "quadrupole_coupling_size_MHz": 18.3, "highest_NQR_line_MHz": 3.92}, "P": {"Vzz_1e21_V_per_m2": 0.11, "asymmetry": 0.0}}}, "ground_state": {"method": "r²SCAN", "program": "dft", "energy_above_hull_meV_per_atom": 0, "magnetic_order": "ferromagnetic", "kind_of_order_is_decided_in_this_method": false}, "notes_on_the_results": {"notes": ["By Löwdin's projections, Co's d orbitals hold 7.98 electrons, and dxy + dx²−y² − (dxz + dyz)/2 − dz² is −0.23, with z along the axis of Vzz. These counts move charge from anions to cations, so they compare only between sites with like neighbours, and to about 0.03 electron. A positive imbalance makes Vzz more positive, but uneven p orbitals, which aren't counted, often outweigh it.", "At Ba and P, a coarser mesh of k-points may change the gradient by up to a quarter, or by 0.04 × 10²¹ V/m² where it is small.", "The remaining notes are on the crystal's structure and ground state.", "The magnetic order is undecided, since the lowest states are too close to rank with confidence."]}, "run_times": {"this_property": ["r²SCAN single point with electric field gradients (5 atoms, 4,608 k-points, spin-polarised): 48 s on 16 vCPUs (AMD EPYC).", "r²SCAN single point with electric field gradients (5 atoms, 2,304 k-points, spin-polarised): 48 s on 4 vCPUs (AMD EPYC).", "r²SCAN single point (5 atoms, 972 k-points, spin-polarised): 46 s on 4 vCPUs (AMD EPYC).", "Together these used 19 vCPU-minutes."]}}